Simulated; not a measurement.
{"series": "Bi through openings in graphene", "what_changes": "the opening", "about": "These values are gathered from the members' own records, and the series may have further members that aren't given here. A pair of members is compared in the methods that have both. The methods disagree on it if two put it in opposite orders, each by more than any stated margin, and it's otherwise too close to tell if one is within that margin. Signs are counted likewise. A percentage is null where the mean size is within the margin. Agreement between methods doesn't show that they're right.", "quantities": [{"quantity": "the barrier for one neutral atom to pass through, from where it lands on the upper face (0 where it falls into the opening; a low one can hide a deep trap, as it leaves out the energy to get away), in eV", "methods_and_checks": ["Plane-wave PAW DFT in our DFT code, on a neutral, free-standing sheet. r²SCAN+rVV10 (in TaS₂ and NbS₂, rev-vdW-DF2) relaxed the minima and paths, which the learned potential PET-MAD-S 1.6 proposed, and the other functionals are single points at its structures. The barriers are unchecked, as we found no measured one for a metal's passage through a known opening. Against related measurements, mostly on supported sheets or bulk crystals, r²SCAN+rVV10 missed two of our marks. Taking a top under the free atom's energy plus 0.3 eV as passable, it gave 4 of 5 reported outcomes (3 of them inferred with DFT's help), but not the only one that was blocked, Au at bilayer silica. For K on graphene it gave a binding 46% (0.46 eV) stronger, and a height just over 7% lower, than those on graphite, against marks of 25% and 7%. It met our marks on 6 bond lengths in graphene's holes (1.2% off on average; 4 are EXAFS fits of N-doped carbon powders) and on adatoms' sites and magnetism (5 of 6 right, but not Co's site). The search can miss a lower path or minimum. A second one, with other random starts and twice the effort, moved 5 of 58 random cases' barriers by over 0.1 eV: one down by 0.4 eV (53%), and four up by 8 to 14%. Another learned potential led DFT to a barrier over 0.1 eV lower in 2 of 27 (by 4 to 5%), and to such a deeper minimum in 1 of 28 (by 7% of its binding). Cells about twice as large moved 10 barriers by 0.05 eV on average (1.5% of their mean, but 45% of the smallest), and their binding energies by up to 7%, though the cases that depend most on the k-mesh weren't among them. In 4 cases VASP, on the same structures, differed by up to 0.02 eV in the barrier (at most 8%) and up to 0.13 eV in the binding energy (29% of that one)."], "members": [{"member": "a 21.8° tilt boundary of pentagons and heptagons", "note": "In r²SCAN+rVV10 the cell's moment is 3 μB at the upper landing and 1 at the top, so the barrier assumes that the spin changes freely on the way.", "r²SCAN+rVV10": 10.43, "HSE06+rVV10": 10.74, "rev-vdW-DF2": 9.6, "RPBE": 9.66}, {"member": "a Stone–Wales defect", "r²SCAN+rVV10": 8.54, "HSE06+rVV10": 8.83, "rev-vdW-DF2": 8.3, "RPBE": 8.28}, {"member": "no defect", "r²SCAN+rVV10": 13.95, "HSE06+rVV10": 14.26, "rev-vdW-DF2": 13.14, "RPBE": 13.27}, {"member": "a single C vacancy", "r²SCAN+rVV10": 7.34, "HSE06+rVV10": 7.16, "rev-vdW-DF2": 7.16, "RPBE": 7.23}, {"member": "a single C vacancy whose 3 rim atoms are replaced by N", "note": "In r²SCAN+rVV10 the cell's moment is 2 μB at the upper landing and 0 at the top, so the barrier assumes that the spin changes freely on the way.", "r²SCAN+rVV10": 5.64, "HSE06+rVV10": 5.82, "rev-vdW-DF2": 5.4, "RPBE": 5.28}, {"member": "a divacancy", "note": "In r²SCAN+rVV10 the opening holds the atom 3.0 eV more tightly than the perfect sheet does, so getting away costs more than passing.", "r²SCAN+rVV10": 2.52, "HSE06+rVV10": 2.31, "rev-vdW-DF2": 2.55, "RPBE": 2.71}, {"member": "a divacancy rebuilt as three pentagons and three heptagons", "note": "In r²SCAN+rVV10 the cell's moment is 2 μB at the upper landing and 0 at the top, so the barrier assumes that the spin changes freely on the way.", "r²SCAN+rVV10": 8.59, "HSE06+rVV10": 8.66, "rev-vdW-DF2": 8.3, "RPBE": 8.49}, {"member": "a divacancy whose 4 rim atoms are replaced by N", "r²SCAN+rVV10": 3.86, "HSE06+rVV10": 3.88, "rev-vdW-DF2": 3.68, "RPBE": 3.59}, {"member": "a divacancy whose 4 rim atoms are replaced by N and O in turn", "note": "The highest hop stays outside the sheet, on one face, so the crossing itself is easier than the barrier. The finer k-mesh moved r²SCAN+rVV10's binding energy from 0.42 to 0.36 eV, so it probably depends on the cell's size too.", "r²SCAN+rVV10": 1.57, "HSE06+rVV10": 1.8, "rev-vdW-DF2": 1.33, "RPBE": 1.39}, {"member": "a divacancy whose 4 rim atoms are replaced by O", "note": "In r²SCAN+rVV10 the cell's moment is 3 μB at the upper landing and 1 at the top, so the barrier assumes that the spin changes freely on the way.", "r²SCAN+rVV10": 2.3, "HSE06+rVV10": 2.33, "rev-vdW-DF2": 1.97, "RPBE": 2.59}, {"member": "a divacancy whose 4 rim atoms each carry one H", "r²SCAN+rVV10": 3.8, "HSE06+rVV10": 3.75, "rev-vdW-DF2": 3.6, "RPBE": 3.68}, {"member": "a trivacancy", "note": "In r²SCAN+rVV10 the opening holds the atom 4.1 eV more tightly than the perfect sheet does, so getting away costs more than passing.", "r²SCAN+rVV10": 2.62, "HSE06+rVV10": 2.61, "rev-vdW-DF2": 2.94, "RPBE": 3.2}, {"member": "a four-atom hole (one C and its three neighbours)", "note": "In r²SCAN+rVV10 the cell's moment is 0 μB at the upper landing and 3 at the top, so the barrier assumes that the spin changes freely on the way.", "r²SCAN+rVV10": 2.13, "HSE06+rVV10": 2.21, "rev-vdW-DF2": 2.72, "RPBE": 2.94}, {"member": "a four-atom hole (one C and its three neighbours) whose 6 rim atoms each carry one H", "r²SCAN+rVV10": 1.32, "HSE06+rVV10": 1.32, "rev-vdW-DF2": 1.19, "RPBE": 1.12}, {"member": "a six-atom hole (one ring)", "note": "In r²SCAN+rVV10 the cell's moment is 1 μB at the upper landing and 3 at the top, so the barrier assumes that the spin changes freely on the way. In r²SCAN+rVV10 the opening holds the atom 5.2 eV more tightly than the perfect sheet does, so getting away costs more than passing. The top is a crossing of two electronic states, and not a smooth saddle. Other functionals would put that crossing elsewhere, so their single points there are probably too low.", "r²SCAN+rVV10": 0.18, "HSE06+rVV10": 0.19, "rev-vdW-DF2": 0.49, "RPBE": 0.52}, {"member": "a six-atom hole (one ring) whose 6 rim atoms are replaced by N", "note": "From above the atom relaxes as far as it does from below, so no barrier was found on the way in. What holds it back is the depth of its minimum. In r²SCAN+rVV10 the opening holds the atom 3.8 eV more tightly than the perfect sheet does, so getting away costs more than passing.", "r²SCAN+rVV10": 0.0}, {"member": "a six-atom hole (one ring) whose 6 rim atoms are replaced by O", "note": "The top is a crossing of two electronic states, and not a smooth saddle. Other functionals would put that crossing elsewhere, so their single points there are probably too low.", "r²SCAN+rVV10": 1.36, "HSE06+rVV10": 1.4, "rev-vdW-DF2": 1.06, "RPBE": 1.72}, {"member": "a six-atom hole (one ring) whose 6 rim atoms each carry one F", "note": "A trap lies on the path, out of which the atom has to climb about 2.3 eV in r²SCAN+rVV10, more than the barrier from above. The highest hop stays outside the sheet, on one face, so the crossing itself is easier than the barrier.", "r²SCAN+rVV10": 1.33, "HSE06+rVV10": 1.58, "rev-vdW-DF2": 1.18, "RPBE": 1.36}, {"member": "a six-atom hole (one ring) whose 6 rim atoms each carry one H", "note": "In r²SCAN+rVV10 the cell's moment is 3 μB at the upper landing and 1 at the top, so the barrier assumes that the spin changes freely on the way.", "r²SCAN+rVV10": 1.95, "HSE06+rVV10": 1.86, "rev-vdW-DF2": 1.58, "RPBE": 1.95}], "agreement": {"margin": 0.1, "all methods": {"on_each_member's_sign": {"agree": 18, "disagree": 0}, "on_each_pair's_order": {"agree": 141, "disagree": 6, "too_close_to_tell": 6}}, "HSE06+rVV10 against r²SCAN+rVV10": {"on_each_member's_sign": {"agree": 18, "disagree": 0}, "on_each_pair's_order": {"agree": 144, "disagree": 0, "too_close_to_tell": 9}, "mean_difference": 0.0711, "mean_absolute_difference_as_percent_of_the_mean_size": 3.0, "mean_absolute_difference_in_changes_between_members_as_percent_of_their_mean_size": 4.5}, "rev-vdW-DF2 against r²SCAN+rVV10": {"on_each_member's_sign": {"agree": 18, "disagree": 0}, "on_each_pair's_order": {"agree": 145, "disagree": 2, "too_close_to_tell": 6}, "mean_difference": -0.18, "mean_absolute_difference_as_percent_of_the_mean_size": 7.2, "mean_absolute_difference_in_changes_between_members_as_percent_of_their_mean_size": 9.0}, "RPBE against r²SCAN+rVV10": {"on_each_member's_sign": {"agree": 18, "disagree": 0}, "on_each_pair's_order": {"agree": 143, "disagree": 3, "too_close_to_tell": 7}, "mean_difference": -0.025, "mean_absolute_difference_as_percent_of_the_mean_size": 7.1, "mean_absolute_difference_in_changes_between_members_as_percent_of_their_mean_size": 11.2}}}, {"quantity": "the atom's binding energy in the deepest minimum that was found at the opening with the sheet's atoms in their places, from the free atom (positive where it binds), in eV", "methods_and_checks": ["Plane-wave PAW DFT in our DFT code, on a neutral, free-standing sheet. r²SCAN+rVV10 (in TaS₂ and NbS₂, rev-vdW-DF2) relaxed the minima and paths, which the learned potential PET-MAD-S 1.6 proposed, and the other functionals are single points at its structures. The barriers are unchecked, as we found no measured one for a metal's passage through a known opening. Against related measurements, mostly on supported sheets or bulk crystals, r²SCAN+rVV10 missed two of our marks. Taking a top under the free atom's energy plus 0.3 eV as passable, it gave 4 of 5 reported outcomes (3 of them inferred with DFT's help), but not the only one that was blocked, Au at bilayer silica. For K on graphene it gave a binding 46% (0.46 eV) stronger, and a height just over 7% lower, than those on graphite, against marks of 25% and 7%. It met our marks on 6 bond lengths in graphene's holes (1.2% off on average; 4 are EXAFS fits of N-doped carbon powders) and on adatoms' sites and magnetism (5 of 6 right, but not Co's site). The search can miss a lower path or minimum. A second one, with other random starts and twice the effort, moved 5 of 58 random cases' barriers by over 0.1 eV: one down by 0.4 eV (53%), and four up by 8 to 14%. Another learned potential led DFT to a barrier over 0.1 eV lower in 2 of 27 (by 4 to 5%), and to such a deeper minimum in 1 of 28 (by 7% of its binding). Cells about twice as large moved 10 barriers by 0.05 eV on average (1.5% of their mean, but 45% of the smallest), and their binding energies by up to 7%, though the cases that depend most on the k-mesh weren't among them. In 4 cases VASP, on the same structures, differed by up to 0.02 eV in the barrier (at most 8%) and up to 0.13 eV in the binding energy (29% of that one)."], "members": [{"member": "a 21.8° tilt boundary of pentagons and heptagons", "r²SCAN+rVV10": 0.19, "HSE06+rVV10": 0.21, "rev-vdW-DF2": 0.2, "RPBE": -0.09}, {"member": "a Stone–Wales defect", "r²SCAN+rVV10": 0.15, "HSE06+rVV10": 0.32, "rev-vdW-DF2": 0.44, "RPBE": -0.23}, {"member": "no defect", "r²SCAN+rVV10": 0.18, "HSE06+rVV10": 0.2, "rev-vdW-DF2": 0.18, "RPBE": -0.11}, {"member": "a single C vacancy", "r²SCAN+rVV10": 3.99, "HSE06+rVV10": 4.37, "rev-vdW-DF2": 4.31, "RPBE": 3.51}, {"member": "a single C vacancy whose 3 rim atoms are replaced by N", "r²SCAN+rVV10": 1.98, "HSE06+rVV10": 2.07, "rev-vdW-DF2": 2.22, "RPBE": 1.32}, {"member": "a divacancy", "r²SCAN+rVV10": 3.17, "HSE06+rVV10": 3.38, "rev-vdW-DF2": 2.95, "RPBE": 1.89}, {"member": "a divacancy rebuilt as three pentagons and three heptagons", "r²SCAN+rVV10": 0.71, "HSE06+rVV10": 0.93, "rev-vdW-DF2": 0.84, "RPBE": 0.21}, {"member": "a divacancy whose 4 rim atoms are replaced by N", "r²SCAN+rVV10": 2.85, "HSE06+rVV10": 2.9, "rev-vdW-DF2": 3.08, "RPBE": 1.96}, {"member": "a divacancy whose 4 rim atoms are replaced by N and O in turn", "note": "The finer k-mesh moved r²SCAN+rVV10's binding energy from 0.42 to 0.36 eV, so it probably depends on the cell's size too.", "r²SCAN+rVV10": 0.36, "HSE06+rVV10": 0.38, "rev-vdW-DF2": 0.52, "RPBE": -0.28}, {"member": "a divacancy whose 4 rim atoms are replaced by O", "r²SCAN+rVV10": 0.2, "HSE06+rVV10": 0.21, "rev-vdW-DF2": 0.2, "RPBE": -0.11}, {"member": "a divacancy whose 4 rim atoms each carry one H", "r²SCAN+rVV10": -0.06, "HSE06+rVV10": 0.05, "rev-vdW-DF2": 0.25, "RPBE": -0.33}, {"member": "a trivacancy", "r²SCAN+rVV10": 4.24, "HSE06+rVV10": 4.59, "rev-vdW-DF2": 4.37, "RPBE": 3.35}, {"member": "a four-atom hole (one C and its three neighbours)", "r²SCAN+rVV10": 1.66, "HSE06+rVV10": 1.91, "rev-vdW-DF2": 1.74, "RPBE": 0.7}, {"member": "a four-atom hole (one C and its three neighbours) whose 6 rim atoms each carry one H", "r²SCAN+rVV10": 0.36, "HSE06+rVV10": 0.48, "rev-vdW-DF2": 0.62, "RPBE": 0.09}, {"member": "a six-atom hole (one ring)", "note": "The top is a crossing of two electronic states, and not a smooth saddle. Other functionals would put that crossing elsewhere, so their single points there are probably too low.", "r²SCAN+rVV10": 5.35, "HSE06+rVV10": 5.7, "rev-vdW-DF2": 6.19, "RPBE": 5.29}, {"member": "a six-atom hole (one ring) whose 6 rim atoms are replaced by N", "r²SCAN+rVV10": 3.98, "HSE06+rVV10": 3.84, "rev-vdW-DF2": 4.41, "RPBE": 3.39}, {"member": "a six-atom hole (one ring) whose 6 rim atoms are replaced by O", "note": "The top is a crossing of two electronic states, and not a smooth saddle. Other functionals would put that crossing elsewhere, so their single points there are probably too low.", "r²SCAN+rVV10": 0.22, "HSE06+rVV10": 0.22, "rev-vdW-DF2": 0.22, "RPBE": -0.11}, {"member": "a six-atom hole (one ring) whose 6 rim atoms each carry one F", "note": "In r²SCAN+rVV10 a minimum with an atom of the sheet out of its place lies 1.01 eV deeper. In r²SCAN+rVV10 a minimum away from the opening lies 0.06 eV deeper.", "r²SCAN+rVV10": 0.12, "HSE06+rVV10": 0.13, "rev-vdW-DF2": 0.12, "RPBE": -0.05}, {"member": "a six-atom hole (one ring) whose 6 rim atoms each carry one H", "r²SCAN+rVV10": 0.27, "HSE06+rVV10": 0.27, "rev-vdW-DF2": 0.26, "RPBE": -0.11}], "agreement": {"margin": 0.1, "all methods": {"on_each_member's_sign": {"agree": 9, "disagree": 7, "too_close_to_tell": 3}, "on_each_pair's_order": {"agree": 129, "disagree": 15, "too_close_to_tell": 27}}, "HSE06+rVV10 against r²SCAN+rVV10": {"on_each_member's_sign": {"agree": 18, "disagree": 0, "too_close_to_tell": 1}, "on_each_pair's_order": {"agree": 145, "disagree": 0, "too_close_to_tell": 26}, "mean_difference": 0.118, "mean_absolute_difference_as_percent_of_the_mean_size": 8.4, "mean_absolute_difference_in_changes_between_members_as_percent_of_their_mean_size": 8.4}, "rev-vdW-DF2 against r²SCAN+rVV10": {"on_each_member's_sign": {"agree": 18, "disagree": 0, "too_close_to_tell": 1}, "on_each_pair's_order": {"agree": 137, "disagree": 3, "too_close_to_tell": 31}, "mean_difference": 0.168, "mean_absolute_difference_as_percent_of_the_mean_size": 12.2, "mean_absolute_difference_in_changes_between_members_as_percent_of_their_mean_size": 12.5}, "RPBE against r²SCAN+rVV10": {"on_each_member's_sign": {"agree": 9, "disagree": 6, "too_close_to_tell": 4}, "on_each_pair's_order": {"agree": 136, "disagree": 6, "too_close_to_tell": 29}, "mean_difference": -0.507, "mean_absolute_difference_as_percent_of_the_mean_size": 32.1, "mean_absolute_difference_in_changes_between_members_as_percent_of_their_mean_size": 18.1}}}]}